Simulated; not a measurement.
{"formula": "Sc3Se", "space_group": "Cmcm", "property": "phonon-limited electrical resistivity", "method": {"name": "An attempt at harmonic phonons and their coupling to the electrons by linear response in r²SCAN, without spin–orbit coupling, and then at the Boltzmann equation, whose result our own script scales to the converged plasma energy", "program": "dft", "known_error": "In our tests it gave 0.35 to 1.6 times the measured resistivities of 37 compounds, and typically 0.85 times."}, "notes": ["The DFT code relaxed the crystal again in r²SCAN, where its volume is the same. Linear response gave its harmonic phonons and their coupling to the electrons, on a mesh that stands for a supercell 14 Å wide. The electrons' smearing of 0.4 eV, with which the phonons were calculated, can hide a weak charge-density wave. For the sums over the Fermi surface, the phonons and their coupling were interpolated onto a much denser mesh.", "Spin fluctuations are left out, and if they are strong here they would add to the resistivity.", "The remaining notes are on the crystal's structure and ground state.", "r²SCAN can give a metal moments that are too large, or that the real one lacks, and can choose the wrong order."], "caution": "Some of these results are doubtful; see the notes after them.", "values": {"resistivity_300K_microohm_cm": null}, "structure": {"cell": {"a": 3.63, "b": 10.995, "c": 8.538}, "sites": [["Sc", "4c", 0, 0.0649, 0.25], ["Sc", "8f", 0, 0.362, 0.0441], ["Se", "4c", 0, 0.7623, 0.25]], "relaxed_in": "r²SCAN", "starting_structure": "a calculated one from the Alexandria database"}, "ground_state": {"method": "r²SCAN", "program": "dft", "energy_above_hull_meV_per_atom": 25, "magnetic_order": "antiferromagnetic", "kind_of_order_is_decided_in_this_method": false}, "notes_on_the_results": {"notes": ["No value is given. The ground state has moments, which a run in PBEsol didn't keep, and this calculation is of the crystal without them.", "The run's numbers follow all the same. They may be far off.", "By the Boltzmann equation, phonons give a perfect crystal 83.9 μΩ cm at 300 K, as the inverse of its mean conductivity. It is 52.7 along a, 312 along b and 73.6 along c.", "Carriers, in r²SCAN: a plasma energy of 2.33 eV, 0.90 states per eV per atom at the Fermi level, and a root mean square speed of 0.22 × 10⁶ m/s. The plasma energy is a root mean square over directions. It is 3.02 along a, 1.17 along b and 2.40 along c.", "Scattering: λ = 0.34, and λ_tr = 0.39 with each collision counted by how much it turns the current. Half of λ_tr comes from phonons under 18.0 meV. The lifetime, by Drude's formula, is 10.8 fs.", "In μΩ cm, the resistivity is 1207 λ_tr over the square of the plasma energy in eV, times 0.95 for how fully 300 K excites the phonons, and times 1.00 for the rest: the current favours the states that scatter least, and the bands change within kT of the Fermi level. With only the temperature and the phonons' excitation changed, as in Ziman's formula, it rises by 0.364% per K at 300 K, and falls to 12.6 μΩ cm at 77 K, where that formula errs high. Half of the resistivity at 77 K comes from phonons under 15.2 meV.", "The mean free path, weighted by the current, is 2.77 nm. That is so short that a real crystal's resistivity would begin to saturate, below this value. A square wire 8 nm wide along a, the best of three directions at right angles, would have 61.5 μΩ cm, if its walls scatter every electron diffusely. Wires in other directions may differ: in our two tests on cubic metals, they gave up to 7% more in NiAl, and about twice as much in ReO₃.", "By Drude's formula, the resistivity is scaled from the plasma energy on the Fermi surface's mesh to the converged one. The mean free path isn't scaled, and its change with the mesh isn't given. With an eighth of the points on the mesh for the Fermi surface, the resistivity comes out 3% higher, and changes by up to 4% along single directions, and the wire's differs by 4%. The full mesh's density of states is within 3% of the converged one. The phonons' own mesh wasn't refined. At q = (0, 0, 0.5), q = (0, 1, 0.5) and q = (0.5, 0.5, 0) in the reciprocal axes of the cell that is given, where a distortion would double the primitive cell, the phonons are merely interpolated, so an instability there could be missed.", "The remaining notes are on the crystal's structure and ground state.", "The magnetic order is undecided, since the lowest states are too close to rank with confidence."]}, "run_times": {"this_property": ["r²SCAN single point, 2 runs (8 atoms): 7 s (81 k-points) and 26 s (576 k-points) on 4 vCPUs (Intel Xeon).", "r²SCAN relaxation (8 atoms, 240 k-points, 4 steps): 15 s on 16 vCPUs (Intel Xeon).", "r²SCAN DFPT electron–phonon coupling with its ground state, Boltzmann resistivity and Eliashberg equations (8 atoms, 96 k-points, 12-point q-mesh, 2,592-point fine k- and q-mesh): 49 min on 60 vCPUs (Intel Xeon).", "Together these used 49 vCPU-hours."]}}